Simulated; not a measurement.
{"formula": "LaInGe", "space_group": "Cmcm", "property": "electric field gradients and quadrupole couplings", "method": {"name": "r²SCAN", "program": "dft", "known_error": "In our tests on 74 crystals, 83 quadrupole couplings of various elements lay typically 10% from the measured ones, and within 25% four times in five, though small ones can be far off."}, "notes": ["The gradients are for atoms at rest. Vzz is the tensor's principal value of largest size. A coupling is the size of eQVzz/h, for the isotope's tabulated quadrupole moment Q (Stone, IAEA, INDC(NDS)-0833, 2021).", "Spin–orbit coupling is left out, which can move the gradients at and beside In. In our tests it moved some heavy elements' by next to nothing, and Bi's in Bi₂Se₃ by over half."], "caution": "Some of these results are doubtful; see the notes after them.", "structure": {"cell": {"a": 4.433, "b": 12.359, "c": 6.095}, "sites": [["La", "4c", 0, 0.1514, 0.25], ["In", "4c", 0, 0.4465, 0.25], ["Ge", "4c", 0, 0.8209, 0.25]], "relaxed_in": "r²SCAN", "starting_structure": "a calculated one from the Alexandria database"}, "values": {"sites": {"La": {"Vzz_1e21_V_per_m2": 5.8, "asymmetry": 0.77, "isotope": "139La", "quadrupole_coupling_size_MHz": 28.9, "highest_NQR_line_MHz": 5.8}, "In": {"Vzz_1e21_V_per_m2": 13.9, "asymmetry": 0.3, "Vzz_axis": "along c", "isotope": "115In", "quadrupole_coupling_size_MHz": 259, "highest_NQR_line_MHz": 42.9}, "Ge": {"Vzz_1e21_V_per_m2": -5.73, "asymmetry": 0.48, "isotope": "73Ge", "quadrupole_coupling_size_MHz": 27.2, "highest_NQR_line_MHz": 4.44}}}, "ground_state": {"method": "r²SCAN", "program": "dft", "energy_above_hull_meV_per_atom": 20, "magnetic_order": "none"}, "notes_on_the_results": {"notes": ["By Löwdin's projections, In's p orbital along the axis of Vzz holds 0.64 electrons, and the two across it 0.71 each on average. These counts move charge from anions to cations, so they compare only between sites with like neighbours, and to about 0.03 electron. In our tests an imbalance of under 0.2 electron followed the gradient poorly.", "At La and Ge, a coarser mesh of k-points may change the gradient by up to a quarter, or by 0.04 × 10²¹ V/m² where it is small."]}, "run_times": {"this_property": ["r²SCAN single point with electric field gradients, 2 runs (6 atoms): 14 s (1,280 k-points) and 22 s (2,352 k-points) on 16 vCPUs (Intel Xeon).", "r²SCAN single point (6 atoms, 560 k-points): 24 s on 4 vCPUs (Intel Xeon).", "Together these used 11 vCPU-minutes."]}}